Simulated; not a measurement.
{"formula": "NiInTeO6", "space_group": "P4_2nm", "property": "Bader charges", "method": {"name": "r²SCAN+U (U = 2.4 eV on Ni), with Bader's analysis of the density", "program": "our DFT code", "known_error": "In our tests on over 100 crystals, our DFT code's and VASP's mean charges of an element differed by 0.01 e in the median, and by about 0.3 e at most, in perchlorates, where our DFT code's match a calculation with all the electrons."}, "notes": ["Sites are numbered by element in the order of the structure's list, and are given only where an element's atoms differ by 0.05 e or more.", "A Bader charge is not an oxidation state: in a salt it's usually smaller, and in an alloy it also counts how the atoms share the space.", "Our own script averages the atoms' charges, and gives any maximum of the density on a bond between two like atoms of a non-metal or metalloid to those atoms.", "The values leave out spin–orbit coupling.", "The remaining notes are on the crystal's structure and ground state.", "In our tests on oxides, the gap in r²SCAN with a U missed measured ones by 0.5 eV on average, and was about as often too wide as too narrow.", "r²SCAN+U can choose the wrong magnetic order, or give one to a crystal that really has none."], "caution": "The crystal's structure or ground state is in some doubt; see the notes after the results.", "values": {"mean_charges_e": {"Ni": 1.53, "In": 2.05, "Te": 3.42, "O": -1.17}, "charges_of_unlike_sites_e": {"O1": -1.12, "O2": -1.2, "O3": -1.18}, "mean_basin_volumes_Å3": {"Ni": 7.9, "In": 11.1, "Te": 8.7, "O": 12.4}}, "structure": {"cell": {"a": 4.724, "c": 9.162}, "sites": [["Ni", "2a", 0, 0, 0], ["In", "2a", 0, 0, 0.3336], ["Te", "2a", 0, 0, 0.6661], ["O", "4c", 0.1776, 0.1776, 0.8349], ["O", "4c", 0.196, 0.196, 0.5166], ["O", "4c", 0.2053, 0.2053, 0.1597]], "relaxed_in": "r²SCAN+U (U = 2.4 eV on Ni)", "starting_structure": "a calculated one from the Alexandria database"}, "ground_state": {"method": "r²SCAN+U", "program": "our DFT code", "energy_above_hull_meV_per_atom": 99, "magnetic_order": "antiferromagnetic"}, "notes_on_the_results": {"notes": ["The remaining notes are on the crystal's structure and ground state.", "The ground state's band edges weren't searched for again with spin–orbit coupling, so its gap with that may be too wide."]}, "run_times": {"this_property": ["Our DFT code, r²SCAN+U single point with Bader charges (36 atoms, 216 k-points, spin-polarised): 2.9 min on 16 vCPUs (AMD EPYC)."]}}